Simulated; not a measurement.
{"formula": "Sr2AlGeP", "space_group": "P2_1/m", "property": "self-trapping of a carrier as a small polaron", "of": {"carrier": "electron"}, "method": {"name": "r²SCAN+rVV10 supercell at one k-point, searched from several distortions in PBEsol, with the carrier's self-interaction avoided by taking its energy from an orbital of the distorted, neutral cell and its forces from a run with a twentieth of it", "program": "VASP 6.6.1, with our DFT code for the permittivities", "known_error": "In 34 cases in oxides and halides, of which only three were free holes, it agreed with measurement on whether a carrier traps itself."}, "notes": ["A starting distortion around a single atom was calculated for Sr and Al, and for no other element.", "Only a few of the crystal's bonds and sites were distorted, so a trap elsewhere isn't ruled out."], "caution": "The crystal's structure or ground state is in some doubt; see the notes after the results.", "values": {"trapping_energy_eV": 0.0}, "structure": {"cell": {"a": 7.521, "b": 4.246, "c": 9.296, "beta": 107.16}, "sites": [["Sr", "2e", 0.176, 0.25, 0.4004], ["Sr", "2e", 0.2295, 0.25, 0.9625], ["Al", "2e", 0.5078, 0.25, 0.7311], ["Ge", "2e", 0.6812, 0.25, 0.3031], ["P", "2e", 0.8235, 0.25, 0.8238]], "relaxed_in": "r²SCAN+rVV10", "starting_structure": "a calculated one from the Alexandria database"}, "ground_state": {"method": "r²SCAN+rVV10", "program": "our DFT code", "energy_above_hull_meV_per_atom": 47, "magnetic_order": "none"}, "notes_on_the_results": {"notes": ["The supercell has 50 atoms, and its images lie 10.9 Å apart. In that cell, at one mean-value k-point, away from Γ, VASP relaxed four starting distortions with PBEsol, in which none bound the electron, and then the likeliest of them with r²SCAN+rVV10. In r²SCAN+rVV10, at that k-point, the undistorted cell's lowest empty orbital is 52% on Sr, 24% on Al, 16% on Ge and 8% on P, counting only what lies within spheres about the atoms, which would miss much of it if it is s-like.", "No self-trapped electron was found. From the likeliest starting structure it spread too far to count as localised in both functionals, even when the forces that it exerts on the atoms were artificially increased. So the trapping energy is given as 0. A large polaron, wider than the cell, isn't ruled out.", "The remaining notes are on the crystal's structure and ground state.", "In r²SCAN+rVV10, a gap as narrow as this crystal's is often half the real one, or less."]}, "run_times": {"this_property": ["Our DFT code, r²SCAN single point, 2 runs (10 atoms): 9 s (36 k-points) and 24 s (144 k-points) on 4 vCPUs (AMD EPYC).", "Our DFT code, r²SCAN single point with band energies (10 atoms, 84 k-points, bands at 142 k-points): 16 s on 16 vCPUs (AMD EPYC).", "Our DFT code, r²SCAN single point with band energies, 3 runs (10 atoms, 84 k-points): from 18 s to 19 s (both of those: bands at 30 k-points) on 4 vCPUs (AMD EPYC), summing to 55 s.", "Our DFT code, r²SCAN DFPT Γ-point phonons, permittivity and Born charges with their ground state (10 atoms, 84 k-points, 360-point k-mesh for the density and further k-points of its own for the field's response): 4.4 min on 16 vCPUs (Intel Xeon)."]}}